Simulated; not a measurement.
{"formula": "CrMn4Ga", "space_group": "C2/m", "property": "altermagnetism and spin splitting", "method": {"name": "r²SCAN", "program": "dft", "known_error": "Its classing of a given order agreed with a second analysis for all 137 antiferromagnets in our tests, so it is as sure as the calculated order and structure."}, "notes": ["The remaining notes are on the crystal's structure and ground state.", "r²SCAN puts the magnetic metals Cr, Fe and Co too low in energy beside many of their compounds, so one that has been made can seem unstable, most of all where that element is among its competing phases.", "r²SCAN can give a metal moments that are too large, or that the real one lacks, and can choose the wrong order.", "r²SCAN's large moments on Mn made several metals' volumes over 5% too large in our tests."], "values": {"is_altermagnet": false, "largest_spin_moment_within_a_sphere_μB": 3.75}, "structure": {"cell": {"a": 9.655, "b": 3.131, "c": 6.098, "beta": 108.49}, "sites": [["Cr", "2a", 0, 0, 0], ["Mn", "4i", 0.3322, 0, 0.1606], ["Mn", "4i", 0.3315, 0, 0.6701], ["Ga", "2c", 0, 0, 0.5]], "relaxed_in": "r²SCAN", "starting_structure": "a calculated one from the Alexandria database"}, "ground_state": {"method": "r²SCAN", "program": "dft", "energy_above_hull_meV_per_atom": 34, "magnetic_order": "antiferromagnetic"}, "notes_on_the_results": {"notes": ["In the calculated order, spins are opposed in all of the Mn1–Mn1 pairs at 2.61 Å and in all of the Cr–Mn1 pairs at 2.65 Å. An element's sites are numbered as they come in the structure. The real crystal's pattern can be another.", "It isn't an altermagnet, since a translation takes one spin's atoms to the other's, which makes the two spins' bands the same at every k-point. None of the orders that were searched is one."]}}